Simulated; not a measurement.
{"material": "amorphous Zr₆₉Nb₂₁Ge₅Te₅ oxide", "nominal_atomic_percent": {"Ge": 1.61, "Nb": 6.76, "O": 67.79, "Te": 1.61, "Zr": 22.22}, "how_its_cells_were_made": "The learned potential PET-MAD-S 1.6 cooled 6 melts of about 100 atoms (starting temperature 3300 to 3700 K) at 72 to 82 K/ps, with its pressure corrected to DFT's, to 45% of their starting temperature, and then to 300 K in a few ps. VASP, in r²SCAN+rVV10 without spin, then relaxed each glass's atoms and volume at 0 K. Springs kept the hot anions from pairing. So fast a quench leaves more disorder than a real glass has, and the composition may really crystallise or unmix.", "cells": 6, "density": {"method": "The volume that VASP's r²SCAN+rVV10 gave after the learned potential's quench.", "known_error": "It was 4% from the measured density (root mean square) in 45 oxide glasses and dense films.", "g_per_cm3": 5.29}, "thermal_conductivity": {"method": "Calculated by the harmonic theory of Allen and Feldman, in r²SCAN+rVV10 without spin, by our plane-wave PAW DFT code. That relaxed each cell's atoms again at its volume, to 0.003 eV/Å, and found its force constants by perturbation theory, at 500 eV and Γ. They were interpolated to 4×4×4 wavevectors, with the long-ranged forces of the Born charges. A mode's diffusivity sums its couplings to the others by the heat flux, and we gave that sum's delta function a Gaussian's standard deviation of 1.1 to 1.2 meV, which is four spacings of the lower half of the modes. The modes have Bose–Einstein statistics, and the structure is frozen at every temperature. Anharmonicity, the long free paths of sound waves, any electrons' heat and a film's interfaces are left out.", "known_error": "It usually reads low, and it failed its check on films. For about 55 bulk oxide glasses at room temperature, it gave a median 0.8 of the measured value, and 0.65 to 1.1 for eight in ten. About a quarter of those were measured as diffusivities, which we multiplied by our own heat capacities. For 19 oxide and nitride films the median was 0.8 too, but that range was 0.5 to 1.6, and it predicted the changes between one laboratory's films no better than assuming none. In–Zn and In–Ga–Zn oxides read 0.45 to 0.75, and no oxide of Hf or Zr could be checked. Other temperatures are nearly unchecked, and the cold values can be much lower still, as Si₃N₄'s was at 100 K.", "numerical_tests": "In tests on three to fourteen oxide cells each, other k-points, a higher cutoff or HSE06 moved the value at 300 K by under 2%. Twice the atoms moved Al₂O₃'s by 2%, and SiO₂'s by −1 ± 8%. VASP's force constants, with our own sum, agreed within 3% in two cells.", "at_300_k_w_per_m_k": 0.952, "its_standard_error_over_the_cells": 0.02, "by_cell_at_300_k_w_per_m_k": {"1": 1.01, "2": 0.953, "3": 0.996, "4": 0.855, "5": 0.95, "6": 0.947}, "thermal_diffusivity_at_300_k_mm2_per_s": 0.39, "by_temperature_w_per_m_k": {"100 K": 0.457, "150 K": 0.649, "200 K": 0.786, "250 K": 0.883, "300 K": 0.952, "400 K": 1.04, "500 K": 1.09, "600 K": 1.11}}, "minimum_thermal_conductivity": {"method": "Cahill and Pohl's formula, for comparison, with the speeds of sound from Voigt's averages of VASP's r²SCAN+rVV10 elastic constants. For those a learned potential proposed how the ions follow a strain.", "known_error": "For about 75 oxides and nitrides, the value at 300 K was a median 1.0 times the measured one, and 0.7 to 1.6 for eight in ten. Such cells' Young's moduli average about a fifth under the measured ones, so the speeds are probably a tenth low.", "longitudinal_and_transverse_speeds_km_per_s": [5.6, 3.0], "at_300_k_w_per_m_k": 1.0, "at_high_temperature_w_per_m_k": 1.2}, "thermodynamics": {"method": "Our harmonic sums over the same r²SCAN+rVV10 modes of our DFT code, at constant volume.", "known_error": "They weren't checked against measurements. They leave out anharmonicity, expansion, the glass transition and the configurational entropy.", "heat_capacity_j_per_g_k": {"100 K": 0.179, "150 K": 0.281, "200 K": 0.36, "250 K": 0.418, "300 K": 0.46, "400 K": 0.515, "500 K": 0.546, "600 K": 0.564}, "vibrational_entropy_at_300_k_j_per_k_and_mole_of_atoms": 18.7, "zero_point_energy_mev_per_atom": 69.8}, "vibrations": {"method": "Our sums over the same harmonic r²SCAN+rVV10 modes and Allen–Feldman diffusivities of our DFT code, with the cells pooled. A participation ratio is 1 where all atoms share a mode's energy equally.", "known_error": "They weren't checked against measurements. In four cells of various glasses, VASP's wavenumbers agreed within about 5 cm⁻¹ (root mean square). So small a cell describes the lowest band poorly, and overstates a localised mode's participation ratio.", "columns": ["per cent of the modes", "their mean diffusivity in mm²/s", "per cent of the conductivity at 300 K", "their mean participation ratio at Γ", "per cent of the infrared intensity at Γ, by the Born charges of every cell"], "by_wavenumber_per_cm": {"0 to 50": [1.1, 1.196, 4.3, 0.21, 0.1], "50 to 100": [5.5, 0.623, 11.5, 0.3, 0.6], "100 to 150": [8.5, 0.5, 14.1, 0.34, 1.5], "150 to 200": [9.2, 0.454, 13.4, 0.39, 3.1], "200 to 250": [9.3, 0.398, 11.4, 0.43, 6.6], "250 to 300": [9.2, 0.359, 9.8, 0.44, 9.2], "300 to 350": [8.5, 0.316, 7.5, 0.44, 12.3], "350 to 400": [7.6, 0.303, 6.0, 0.42, 12.2], "400 to 450": [7.5, 0.301, 5.5, 0.39, 11.9], "450 to 500": [6.7, 0.291, 4.4, 0.35, 11.5], "500 to 550": [5.5, 0.271, 3.1, 0.29, 7.9], "550 to 600": [4.8, 0.287, 2.6, 0.28, 6.6], "600 to 650": [3.9, 0.301, 2.0, 0.27, 5.4], "650 to 700": [3.2, 0.308, 1.5, 0.29, 3.4], "700 to 750": [3.3, 0.308, 1.4, 0.24, 2.9], "750 to 800": [2.7, 0.259, 0.8, 0.21, 1.8], "800 to 850": [2.1, 0.178, 0.4, 0.13, 1.5], "850 to 900": [1.2, 0.092, 0.1, 0.06, 1.0], "900 to 950": [0.3, 0.057, 0.0, 0.03, 0.4], "950 to 1000": [0.1, 0.064, 0.0, 0.02, 0.1]}}, "dielectric_response": {"method": "Perturbation theory in r²SCAN+rVV10 by our DFT code, on a shifted 2×2×2 mesh, with the ions' part from the harmonic modes at Γ. One soft mode can dominate that part in a cell, so these are medians over every cell.", "known_error": "These weren't themselves checked against measurements. In 356 oxide cells both constants were a median 2% above those of a method in VASP, whose static constant erred by about 25% against measured oxides. That one was 1.6 to 1.8 times too high for five of nine films with much La or Zr, and only 0.4 to 0.6 of the four highest measured constants, those of Nb₂O₅, SrTa₂O₆, LaLuO₃ and a bismuth borate.", "electronic_dielectric_constant": 4.69, "static_dielectric_constant": 21.0, "mean_born_charges_e": {"Ge": 3.9, "Nb": 5.82, "O": -2.52, "Te": 4.52, "Zr": 5.28}}, "run_times": ["r²SCAN+rVV10 relaxation, perturbation theory with a field and Allen–Feldman sums in our DFT code, 6 runs (99 to 103 atoms): 500 to 679 s each on 16 vCPUs (AMD EPYC)."]}